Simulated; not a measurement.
{"formula": "YTaO4", "space_group": "P2/c", "property": "point defect", "of": {"defect": "Tb on Y's site"}, "method": {"name": "r²SCAN supercell at one k-point, searched from several starting structures in PBEsol, corrected for its size, and set against HSE06's band edges, with the 4f electrons of Tb held in the core, as many as Tb³⁺ has", "program": "VASP 6.6.1, with our DFT code for the band edges and the permittivity, and pydefect 0.10.1 for the correction", "known_error": "This sort of defect wasn't checked systematically, but donors' levels deeper than 0.1 eV were 0.4 eV from measured ones on average, and anion vacancies' 0.6 eV; any level at which the 4f shell of Tb gains or loses an electron is missing, and so is any charge that needs one; formation energies were 0.5 eV off for Schottky and Frenkel pairs, nearly all in halides, and a like calculation of neutral oxygen vacancies was 0.8 eV off."}, "notes": ["Charges from +2 to −2 were calculated, in a supercell of 72 atoms whose images lie 9.5 Å apart. There, at one mean-value k-point, away from Γ, VASP relaxed 14 defect structures with PBEsol, and then, with r²SCAN, the best at each charge that the defect held. A relaxation stops, often at its first step in the second functional, once it is predicted to gain under 4 meV more in the first or 8 meV in the second, and that gain is counted. One that runs out of steps may have up to 50 meV left. The size correction (after Kumagai and Oba) uses a static permittivity of 13 to 21 by axis.", "The 4f electrons of Tb are held in the core, so any band edge, level or trapping that they would bring is left out.", "O₂ is taken as no richer than at 1000 K and 1 bar, and all else is at 0 K.", "An electron that might trap itself beside it wasn't sought. Only the nearest neighbours are listed, so longer bonds may be left out. In such a compound of Ta, HSE06's gap may be too wide as well as too narrow, and the levels' depths err with it. The edges' error also passes into the formation energies of charged states, and of those with a shallow or localised carrier.", "The remaining notes are on the crystal's structure and ground state.", "In a wide-gap oxide of Ti, V, Nb, Ta, Mo or W, the gap in r²SCAN is typically 0 to 15% below the measured edge of absorption, by our tests."], "caution": "Some of these results are doubtful; see the notes after them.", "values": {"host_band_gap_eV": 5.67, "stable_charges": [0], "transition_levels": [], "formation_energy_with_fermi_level_at_valence_band_top_eV": {"0": 0.05}, "formation_energy_with_fermi_level_in_mid_gap_eV": 0.05, "growth_for_these_energies": {"favours_the_defect": "most", "chemical_potentials_from_elements_at_0_K_eV": {"Tb": -8.97, "Y": -8.89}, "in_equilibrium_with": ["solid TbTaO₄ from the Materials Project"]}}, "structure": {"cell": {"a": 5.115, "b": 5.459, "c": 5.305, "beta": 96.46}, "sites": [["Y", "2e", 0, 0.234, 0.25], ["Ta", "2f", 0.5, 0.6947, 0.25], ["O", "4g", 0.2512, 0.0841, 0.5994], ["O", "4g", 0.2683, 0.4367, 0.9925]], "relaxed_in": "r²SCAN", "starting_structure": "a measured one from the Crystallography Open Database"}, "ground_state": {"method": "r²SCAN", "program": "our DFT code", "energy_above_hull_meV_per_atom": 0, "magnetic_order": "none"}, "notes_on_the_results": {"notes": ["Aligned by the mean electrostatic potential, HSE06's valence-band top lies 0.73 eV below r²SCAN's, and its conduction-band bottom 0.38 eV above r²SCAN's, whose gap is 4.56 eV with the supercell's settings. These values leave out spin–orbit coupling, which narrows the ground state's gap by 0.03 eV. Unless it is said below, a deep level stays put while those edges move, so its depth changes by that edge's shift.", "At a charge of 0, it has 8 O at 2.29 to 2.52 Å, where Y had 8 O at 2.29 to 2.52 Å. At a charge of +1 the defect has the localised hole. It is shared by two O, which close from 2.46 to 2.18 Å and hold 41% and 38% of its orbital.", "The following capture's numbers are only for information, and aren't settled, since the energy of one of its two charges isn't. At a charge of +1 the defect can capture an electron from the conduction-band bottom, which frees 5.18 eV. The atoms then move, by 3.1 amu^½ Å in mass-weighted distance, and give 1.32 eV to phonons, so the emission peaks at 3.86 eV. Of that relaxation, 0.33 eV is the correction for the cell's size, mostly for the ions' polarisation beyond it. The motion and its forces are only those within the cell. By the forces that set off that motion, the phonons' mean energy is 60 meV, and so the Huang–Rhys factor is 22. That makes the band 0.66 eV wide at half its height in the cold, and 0.73 eV at 300 K. The two states' parabolas cross 2.8 eV up, which is the classical barrier to capture without light. Any error in HSE06's gap passes into these energies.", "A hole traps itself beside it by 0.49 eV, and in the perfect crystal by 0.50 eV, so the defect hardly binds it, and the energy and levels at a charge of +1 aren't counted.", "These numbers aren't settled, and are only for information. With the Fermi level at the valence-band top, the formation energy came out at 0.77 eV at a charge of +2 and −0.44 eV at +1. A localised carrier's energy is from an orbital of the distorted cell without it, and moves with its band edge from r²SCAN to HSE06. Counted from the valence-band top, the runs put the level (+1/0) at 0.49 eV."]}, "run_times": {"this_property": ["Our DFT code, r²SCAN single point (12 atoms, 72 k-points): 7 s on 4 vCPUs (AMD EPYC).", "Our DFT code, HSE06 single point with band energies (12 atoms, 40 k-points, bands at 4 k-points): 84 s on 16 vCPUs (Intel Xeon).", "Our DFT code, r²SCAN single point with band energies (12 atoms, 126 k-points, bands at 4 k-points): 8 s on 4 vCPUs (AMD EPYC).", "Our DFT code, r²SCAN DFPT Γ-point phonons, permittivity and Born charges with their ground state (12 atoms, 72 k-points, further k-points of its own for the field's response): 16 s on 16 vCPUs (AMD EPYC).", "pydefect, finite-size charge corrections, 20 runs: 2 to 5 s each on 4 vCPUs, summing to 52 s.", "Its runs, timed or not, include those on the perfect crystal, and any on an element, but not those behind its hull of competing phases."]}}